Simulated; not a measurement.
{"formula": "Ce6Mg23Si", "space_group": "Fm-3m", "property": "magnetic ground state among collinear orders", "method": {"name": "r²SCAN", "program": "dft", "known_error": "On compounds of Ce, Yb and the actinides in our tests, it told rightly whether a magnet has a net moment or is an antiferromagnet in 29 of 41, and gave moments to 30 of 43 that have no magnetic order."}, "notes": ["The moments are spins alone, and a site's is that within a sphere whose radius is about 0.4 of its atom's shortest bond.", "The polarisation is averaged over about 0.1 eV.", "r²SCAN leaves the 4f electron of trivalent Ce at the Fermi level, which can make an insulator a metal. A partly filled 4f shell has several states in r²SCAN, and a calculation can end in one that is up to 0.1 eV per atom above the lowest.", "r²SCAN can give a metal moments that are too large, or that the real one lacks, and can choose the wrong order.", "The moment on Ce is the spin alone, without the orbital moment, which opposes the spin and is usually larger."], "caution": "Some of these results are doubtful; see the notes after them.", "values": {"magnetic_order": "ferromagnetic", "kind_of_order_is_decided_in_this_method": false, "net_moment_μB_per_formula_unit": 7.76, "magnetisation_T": 0.12, "site_moments_μB": {"Ce": 1.04, "Si": -0.04}, "spin_polarisation_at_fermi_level_percent": 17, "list_of_orders": [{"order": "parallel spins", "energy_meV_per_magnetic_atom": 0}, {"order": "spins opposed in 2/3 of the Ce–Ce pairs at 4.20 Å and none at 6.11 Å", "energy_meV_per_magnetic_atom": 1.1}, {"order": "spins opposed in 2/3 of the Ce–Ce pairs at 4.20 Å and 2/3 at 6.11 Å", "energy_meV_per_magnetic_atom": 1.7}, {"order": "spins opposed in none of the Ce–Ce pairs at 4.20 Å and half at 6.11 Å", "energy_meV_per_magnetic_atom": 2.0}]}, "structure": {"cell": {"a": 14.574}, "sites": [["Ce", "24e", 0.2962, 0, 0], ["Mg", "4a", 0, 0, 0], ["Mg", "24d", 0, 0.25, 0.25], ["Mg", "32f", 0.122, 0.122, 0.122], ["Mg", "32f", 0.3284, 0.3284, 0.3284], ["Si", "4b", 0.5, 0.5, 0.5]], "relaxed_in": "r²SCAN", "starting_structure": "a measured one from the Crystallography Open Database"}, "ground_state": {"method": "r²SCAN", "program": "dft", "energy_above_hull_meV_per_atom": 0}, "notes_on_the_results": {"notes": ["By their coarse meshes of k-points, the list's energies can be several meV off.", "The magnetic order is undecided, since the lowest states are too close to rank with confidence. One of them has opposed spins and no net moment, and the values are for another.", "This is the lowest state found from 12 collinear starts. The list's distances and energies, per Ce, are from rougher runs with fewer k-points, on the structure relaxed from parallel spins. With the full k-points, and relaxed only where that promised a gain, the best other state lies 1.4 meV per Ce higher. The list leaves out further states, from +2.4 up."]}}